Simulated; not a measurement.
{"formula": "Y11Al2Ge8", "space_group": "I4/mmm", "property": "core-level shift in X-ray photoemission", "of": {"line": "Y 3d", "reference": "yttrium, in space group 194"}, "method": {"name": "r²SCAN without spin–orbit coupling, with a core electron lifted to the Fermi level on one atom in a supercell of 42 atoms, and the valence electrons relaxed (ΔSCF). Our own script subtracts the reference crystal's result", "program": "VASP 6.6.1", "known_error": "In our tests on 43 lines of metals it missed the measured shifts by 0.3 eV on average, and Pd's and Pt's in intermetallics were about 0.6 too high."}, "notes": ["The sites of Y are numbered as the structure lists them, and a value without a site is the mean over its atoms.", "A positive shift is a higher binding energy than the reference's. The initial-state part is from the level's depth in the ground state, and the screening part is positive where the hole is screened less well than in the reference. Satellites, vibrations and surfaces are left out.", "The level's depth is from the crystal's own cell, and the screening part from two runs of the supercell with the same settings, with the hole and without. There the hole's atom is a species of its own, and the others may have softer PAW files.", "The reference was calculated at its measured structure."], "values": {"binding_energy_from_the_fermi_level_eV": 156.03, "binding_energy_shift_eV": 0.23, "initial_state_part_eV": 0.02, "screening_part_eV": 0.21, "binding_energy_from_the_fermi_level_by_site_eV": {"Y1": 156.16, "Y2": 156.17, "Y3": 156.35, "Y4": 155.61}, "binding_energy_shift_by_site_eV": {"Y1": 0.36, "Y2": 0.37, "Y3": 0.55, "Y4": -0.19}, "initial_state_part_by_site_eV": {"Y1": 0.35, "Y2": 0.09, "Y3": 0.32, "Y4": -0.39}, "screening_part_by_site_eV": {"Y1": 0.01, "Y2": 0.27, "Y3": 0.22, "Y4": 0.2}, "counted_from": "the Fermi level", "reference_counted_from": "the Fermi level"}, "structure": {"cell": {"a": 11.021, "c": 16.301}, "sites": [["Y", "4e", 0, 0, 0.335], ["Y", "8h", 0.1755, 0.1755, 0], ["Y", "16n", 0, 0.2521, 0.1909], ["Y", "16n", 0, 0.3306, 0.3987], ["Al", "8h", 0.3796, 0.3796, 0], ["Ge", "4d", 0, 0.5, 0.25], ["Ge", "4e", 0, 0, 0.1198], ["Ge", "8i", 0.3541, 0, 0], ["Ge", "16m", 0.206, 0.206, 0.3234]], "relaxed_in": "r²SCAN", "starting_structure": "a calculated one from the Materials Cloud three-dimensional crystals database, as copied in the data set Massive Atomic Diversity"}, "ground_state": {"method": "r²SCAN", "program": "our DFT code", "energy_above_hull_meV_per_atom": 20, "magnetic_order": "none"}, "run_times": {"this_property": ["VASP, r²SCAN ground state with its core levels, 2 runs: 54 s (2 atoms, 3,888 k-points) and 18 min (42 atoms, 5×5×5 k-mesh) on 16 vCPUs (Intel Xeon).", "VASP, r²SCAN ΔSCF core-level binding energy from a ground state and a core-hole run, 5 runs (3×3×3 k-mesh): from 8.1 min to 20 min (both of those: 42 atoms) on 16 vCPUs, summing to 63 min.", "Together these used 22 vCPU-hours.", "Its runs, timed or not, include those on its reference."]}}